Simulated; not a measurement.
{"formula": "Eu2MnSi2O7", "space_group": "P-42_1m", "property": "relaxed structure and formation energy", "method": {"name": "r²SCAN+U (U = 1.7 eV on Mn)", "program": "dft", "known_error": "On oxides and halides with a U in our tests, it missed measured formation enthalpies by 0.03 eV per atom and volumes by 1% on average. Its competing phases and elements may have used any of our builds. Put on one zero, their energies agreed within 0.13 meV per atom in nine of ten, but about one magnetic run in fifty ended in another state."}, "notes": ["A learned potential took the relaxation's first steps, and DFT finished it. No distortion of lower symmetry was looked for, except any that an order of spins or orbitals brings, so the crystal may be unstable against one.", "The hull is built from a list of measured and predicted phases of these elements, in the same method. Most of those were relaxed by a learned potential and then loosely by DFT, which in a few left the potential's cell as it was.", "The energies of the metals with a U, and of O₂, F₂ and Cl₂, each have a shift that is fitted to measured formation enthalpies.", "A label such as O1 counts that element's sites, in the structure's order.", "Our list of phases has no other structure of this formula, so none was compared.", "r²SCAN can make the volume of a compound of divalent Eu 5% too small.", "r²SCAN+U can choose the wrong magnetic order, or give one to a crystal that really has none."], "caution": "Some of these results are doubtful; see the notes after them.", "values": {"formation_energy_eV_per_atom": -3.092, "energy_above_hull_meV_per_atom": 0, "band_gap_eV": 0.11, "gap_is_direct": true, "least_direct_gap_eV": 0.11, "density_g_per_cm3": 5.15, "volume_Å3_per_atom": 14.15, "magnetic_order": "ferrimagnetic", "kind_of_order_is_decided_in_this_method": true, "net_moment_μB_per_formula_unit": 9.0, "dimensions_of_bonding": 3, "is_polar": false, "nearest_neighbours_Å": {"Si–O": 1.6, "Mn–O": 2.03, "Eu–O": 2.55}, "neighbours": {"Eu": "8 O at 2.55 to 2.80 Å", "Mn": "4 O at 2.03 Å [MnO₄ tetrahedron, angles 106 to 116°]", "Si": "4 O (1 at 1.60, 2 at 1.63 and 1 at 1.66 Å) [SiO₄ tetrahedron, angles 102 to 117°]", "O1": "2 Si at 1.66 Å (143° apart) and 2 Eu at 2.59 Å", "O2": "1 Si at 1.60 Å and 3 Eu (1 at 2.58 and 2 at 2.80 Å)", "O3": "1 Si at 1.63 Å, 1 Mn at 2.03 Å (Si–O–Mn 120°) and 2 Eu at 2.55 and 2.74 Å"}, "shortest_distances_of_other_pairs_Å": {"Si–Si": 3.15, "Mn–Si": 3.17, "Eu–Si": 3.17, "Eu–Eu": 3.81, "Eu–Mn": 3.95}, "lowest_mixture_of_other_formulas": [{"formula": "EuSiO3", "space_group": "C2/c", "share_of_atoms": 0.486, "formation_energy_eV_per_atom": -3.29, "structure_is_by_analogy": true}, {"formula": "Eu5Si3O13", "space_group": "P6_3/m", "share_of_atoms": 0.292, "formation_energy_eV_per_atom": -3.379, "structure_is_from": "the Materials Project"}, {"formula": "Mn2SiO4", "space_group": "Pnma", "share_of_atoms": 0.194, "formation_energy_eV_per_atom": -2.529, "structure_is_from": "the Materials Project"}, {"formula": "Mn", "share_of_atoms": 0.028}], "energy_above_that_mixture_meV_per_atom": -15}, "measured": ["Measured at 293 K: a = 8.139 Å and c = 5.163 Å (Endo et al., Inorganic Chemistry, 2010; COD 4317122). The relaxed volume is 0.7% smaller. In the measured cell, the relaxed fractional coordinates put every atom within 0.12 Å of its measured place.", "Measured: saturation moment per atom 0.75 μB (powder, M(H) up to 9 T at 1.8 K).", "Measured: volume 14.25 Å³/atom (293 K, diffraction)."], "structure": {"cell": {"a": 8.128, "c": 5.141}, "sites": [["Eu", "4e", 0.1656, 0.6656, 0.4934], ["Mn", "2a", 0, 0, 0], ["Si", "4e", 0.3628, 0.8628, 0.0611], ["O", "2c", 0, 0.5, 0.8363], ["O", "4e", 0.3589, 0.8589, 0.7495], ["O", "8f", 0.0784, 0.1958, 0.79]], "relaxed_in": "r²SCAN+U (U = 1.7 eV on Mn)", "before_relaxation": {"source": "a measured one from the Crystallography Open Database", "space_group": "P-42_1m", "cell": {"a": 8.139, "c": 5.163}, "sites": [["Eu", "4e", 0.1658, 0.6658, 0.4945], ["Mn", "2a", 0, 0, 0], ["Si", "4e", 0.3634, 0.8634, 0.0582], ["O", "2c", 0, 0.5, 0.859], ["O", "4e", 0.3568, 0.8568, 0.75], ["O", "8f", 0.0791, 0.1945, 0.798]]}}, "notes_on_the_results": {"notes": ["Through its 8 O, Eu shares a face with 1 Eu, edges with 4 Eu and 3 Si, and corners with 4 Mn and 3 Si. Through its 4 O, Mn shares corners with 8 Eu and 4 Si. Through its 4 O, Si shares edges with 3 Eu, and corners with 3 Eu, 2 Mn and 1 Si (Si–O–Si 143°).", "The formation energy is relative to distorted bcc Eu (antiferromagnetic in r²SCAN), Mn's fitted energy, diamond Si and O₂'s fitted energy.", "The relaxed crystal is itself among the listed phases, one from the Materials Project, and the Materials Project or the COD lists a sample in its space group.", "The lowest calculated mixture of competing phases rests on the fitted energy of Mn, with which that metal's compounds are usually off by 0.1 eV for each of its atoms, and seldom by over 0.3. Alloys and other metal-rich compounds of Mn are left out in r²SCAN+U, and one of them might lower the mixture.", "Going by its formulas, the lowest mixture of competing phases holds more trivalent Eu than the crystal does. r²SCAN binds that ion too weakly, and so puts the crystal too low against that mixture.", "Occupations of the d shells' natural orbitals, out of 1 for each spin, with U = 1.7 eV on Mn: Mn, majority 1.00 × 2, 0.99 × 3 and minority 0.09, 0.07 × 2, 0.04, 0.03.", "The electrons with a U may settle in several states, and this is the lowest that a search found in this cell.", "The band gap is direct, at Γ. Both edges of the gap belong to the majority spin. The valence bands are as high at Z, to within 0.01 eV. r²SCAN puts europium's filled 4f states too high, so the real gap may be much wider than r²SCAN's."]}, "run_times": {"relaxation_and_ground_state": ["r²SCAN+U single point, 7 runs (24 atoms, spin-polarised): from 21 s (16 k-points, light settings) to 69 s (80 k-points, light settings) on 4 vCPUs (AMD EPYC), summing to 4.9 min.", "r²SCAN+U single point, 21 runs (spin-polarised): from 14 s (24 atoms, 54 k-points, light settings) to 2.2 min (24 atoms, 128 k-points) on 16 vCPUs, summing to 13 min.", "r²SCAN+U search for the lowest filling of the orbitals, 2 runs (24 atoms, 8 k-points, spin-polarised, light settings): 37 s to 2.9 min each on 4 vCPUs (AMD EPYC).", "r²SCAN+U relaxation, 5 runs (24 atoms, spin-polarised): from 57 s (128 k-points, 5 steps) to 66 s (252 k-points, 2 steps) on 16 vCPUs (AMD EPYC), summing to 5.2 min.", "r²SCAN+U single point with band energies, 2 runs (24 atoms, 128 k-points, spin-polarised): 33 s (bands at 12 k-points) and 58 s (bands at 66 k-points) on 16 vCPUs (AMD EPYC).", "Together these used 5.8 vCPU-hours."]}}